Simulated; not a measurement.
{"formula": "FeCoAl12", "space_group": "Amm2", "property": "phonon spectrum", "method": {"name": "harmonic phonons by finite displacements in r²SCAN", "program": "The DFT code for the forces and phonopy 4.13 for the interpolation, with our own scripts for the force constants and sums", "known_error": "In our tests on crystals that r²SCAN makes metals without moments, the entropy at 298 K was typically 2% from the measured one and at worst 13% too low (13 crystals), the highest optical frequency at Γ, without any longitudinal shift, typically 4% and at worst 14% (14), and the zone's boundary wasn't tested."}, "notes": ["The force constants are from frozen waves at 8 distinct wavevectors, on a superlattice that is at least 12 Å across. The softest waves were calculated again with more k-points.", "The electrons are smeared by 0.15 eV, which weakens any anomaly that comes from the Fermi surface.", "The sums over the modes are given whether or not the crystal survives to each temperature, and leave out anharmonicity, thermal expansion and the electrons' part.", "The k-points can move a metal's low modes far: in our tests a denser mesh raised one by half in one metal, and made a large imaginary one real in another.", "An instability that the Fermi surface causes between the calculated wavevectors could be missed, as could a weak one to a uniform strain.", "The Debye temperature is that of a Debye spectrum with the same mean frequency, and can lie far from the usual one, which rests on the sound waves.", "The dispersion's lines are in the reciprocal axes of the conventional cell, and run from Γ up to the wave that doubles the primitive cell. A point with * is interpolated, which is least sure for the lowest branches, and can make a real mode imaginary.", "Wavevectors q are in the reciprocal axes of the conventional cell.", "The remaining notes are on the crystal's structure and ground state.", "r²SCAN puts the magnetic metals Cr, Fe and Co too low in energy beside many of their compounds, so one that has been made can seem unstable, most of all where that element is among its competing phases."], "structure": {"cell": {"a": 8.677, "b": 7.371, "c": 6.412}, "sites": [["Fe", "2a", 0, 0, 0], ["Co", "2b", 0.5, 0, 0.0762], ["Al", "4c", 0.1515, 0, 0.6866], ["Al", "4c", 0.3481, 0, 0.392], ["Al", "4d", 0, 0.1808, 0.3318], ["Al", "4e", 0.5, 0.1816, 0.745], ["Al", "8f", 0.2499, 0.1779, 0.0378]], "relaxed_in": "r²SCAN", "starting_structure": "a guess, made by putting other elements into another crystal's structure, and relaxing or resizing it with learned potentials"}, "values": {"has_imaginary_modes": false, "highest_frequency_cm-1": 463, "optical_frequencies_at_gamma_cm-1": [80, 108, 113, 137, 146, 161, 166, 172, 180, 184, 199, 213, 218, 226, 233, 233, 235, 252, 263, 263, 272, 279, 284, 296, 309, 310, 324, 328, 331, 337, 338, 346, 348, 352, 357, 375, 382, 438, 463], "frequencies_at_zone_boundary_cm-1": {"q = (0, 1/2, 1/2)": [42, 118, 126, 135, 136, 158, 166, 169, 178, 179, 182, 192, 193, 202, 206, 206, 215, 219, 220, 230, 252, 257, 261, 264, 274, 275, 280, 286, 290, 302, 306, 331, 332, 335, 341, 348, 357, 365, 407, 413, 422, 451], "q = (1/2, 0, 0)": [48, 53, 88, 90, 114, 115, 127, 127, 165, 169, 170, 171, 172, 182, 214, 216, 223, 233, 242, 250, 250, 256, 263, 272, 286, 286, 303, 306, 318, 318, 321, 322, 332, 335, 344, 344, 362, 365, 372, 378, 447, 450], "q = (0, 0, 1)": [55, 128, 130, 141, 165, 169, 177, 178, 184, 189, 198, 200, 201, 202, 209, 213, 215, 218, 225, 230, 237, 239, 240, 250, 252, 268, 274, 283, 284, 318, 323, 336, 342, 343, 344, 348, 349, 376, 382, 395, 415, 451], "q = (1/2, 1/2, 1/2)": [61, 69, 134, 135, 154, 159, 169, 172, 181, 184, 186, 186, 192, 201, 205, 208, 215, 217, 235, 236, 241, 246, 266, 266, 271, 272, 274, 282, 298, 304, 314, 316, 326, 328, 344, 346, 358, 363, 410, 411, 437, 439], "q = (1/2, 0, 1)": [99, 101, 148, 148, 151, 153, 172, 173, 177, 182, 186, 188, 196, 198, 208, 215, 217, 220, 222, 230, 232, 235, 248, 258, 259, 263, 279, 280, 306, 307, 325, 328, 329, 330, 343, 344, 375, 375, 381, 383, 436, 440]}, "dispersion_cm-1": {"(ζ, 0, 0)": {"ζ = 0": [0, 0, 0, 80, 108, 113, 137, 146, 161, 166, 171, 180, 184, 199, 213, 219, 226, 233, 233, 235, 252, 263, 263, 272, 279, 284, 296, 309, 310, 324, 328, 331, 337, 338, 346, 348, 352, 357, 375, 382, 438, 463], "ζ = 1/4*": [21, 45, 64, 81, 96, 125, 138, 140, 159, 159, 171, 180, 189, 189, 197, 221, 231, 232, 239, 244, 248, 262, 268, 268, 272, 290, 307, 308, 309, 315, 325, 331, 331, 338, 344, 346, 358, 361, 374, 380, 441, 459], "ζ = 1/2": [48, 53, 88, 90, 114, 115, 127, 127, 165, 169, 170, 171, 172, 182, 214, 216, 223, 233, 242, 250, 250, 256, 263, 272, 286, 286, 303, 306, 318, 318, 321, 322, 332, 335, 344, 344, 362, 365, 372, 378, 447, 450]}, "(0, ζ, 0)": {"ζ = 0": [0, 0, 0, 80, 108, 113, 137, 146, 161, 166, 171, 180, 184, 199, 213, 219, 226, 233, 233, 235, 252, 263, 263, 272, 279, 284, 296, 309, 310, 324, 328, 331, 337, 338, 346, 348, 352, 357, 375, 382, 438, 463], "ζ = 1/2*": [27, 94, 113, 120, 145, 158, 166, 170, 170, 175, 179, 182, 185, 195, 206, 215, 220, 228, 234, 241, 250, 253, 253, 254, 264, 274, 278, 281, 290, 293, 303, 320, 330, 342, 350, 352, 367, 382, 396, 409, 421, 452], "ζ = 1": [55, 128, 130, 141, 165, 169, 177, 178, 184, 189, 198, 200, 201, 202, 209, 213, 215, 218, 225, 230, 237, 239, 240, 250, 252, 268, 274, 283, 284, 318, 323, 336, 342, 343, 344, 348, 349, 376, 382, 395, 415, 451]}, "(0, 0, ζ)": {"ζ = 0": [0, 0, 0, 80, 108, 113, 137, 146, 161, 166, 171, 180, 184, 199, 213, 219, 226, 233, 233, 235, 252, 263, 263, 272, 279, 284, 296, 309, 310, 324, 328, 331, 337, 338, 346, 348, 352, 357, 375, 382, 438, 463], "ζ = 1/2*": [38, 109, 121, 126, 148, 151, 151, 165, 165, 178, 186, 194, 194, 196, 203, 203, 206, 214, 221, 234, 247, 250, 274, 275, 282, 291, 292, 298, 304, 317, 317, 321, 329, 330, 346, 355, 356, 368, 375, 386, 431, 456], "ζ = 1": [55, 128, 130, 141, 165, 169, 177, 178, 184, 189, 198, 200, 201, 202, 209, 213, 215, 218, 225, 230, 237, 239, 240, 250, 252, 268, 274, 283, 284, 318, 323, 336, 342, 343, 344, 348, 349, 376, 382, 395, 415, 451]}}, "density_of_states": {"bin_width_cm-1": 25, "percent_of_modes": [0, 1, 2, 2, 3, 5, 9, 12, 10, 8, 9, 9, 7, 9, 6, 4, 2, 3, 1]}, "mean_frequency_cm-1": 252, "mean_frequency_by_element_cm-1": {"Fe": 227, "Co": 201, "Al": 258}, "debye_temperature_of_the_mean_frequency_K": 483, "widest_gap_cm-1": 0, "zero_point_energy_meV_per_atom": 46.8, "vibrational_free_energy_meV_per_atom": {"50 K": 47, "100 K": 45, "200 K": 34, "298 K": 14, "600 K": -89, "1000 K": -283}, "vibrational_entropy_J_per_K_mol_atoms": {"50 K": 1.2, "100 K": 5.4, "200 K": 15.7, "298 K": 23.9, "600 K": 40.1, "1000 K": 52.6}, "isochoric_heat_capacity_J_per_K_mol_atoms": {"50 K": 2.9, "100 K": 10.3, "200 K": 18.9, "298 K": 21.8, "600 K": 24.1, "1000 K": 24.6}, "isochoric_specific_heat_at_298_K_J_per_g_K": 0.697, "mean_on_site_force_constant_N_per_m": {"Fe": 183, "Co": 152, "Al": 120}, "rms_displacement_along_one_axis_at_298_K_Å": {"Fe": 0.066, "Co": 0.07, "Al": 0.099}, "rms_displacement_along_one_axis_at_0_K_Å": {"Fe": 0.039, "Co": 0.04, "Al": 0.055}, "rms_displacement_by_axis_at_298_K_Å": {"Fe": {"a": 0.068, "b": 0.068, "c": 0.063}, "Co": {"a": 0.071, "b": 0.072, "c": 0.068}, "Al": {"a": 0.109, "b": 0.08, "c": 0.104}}}, "ground_state": {"method": "r²SCAN", "program": "dft", "energy_above_hull_meV_per_atom": 31, "magnetic_order": "none"}, "notes_on_the_results": {"notes": ["The zone's boundary is listed only where a wave doubles the cell. The softest mode there has 99% of its kinetic energy on Al. Al moves furthest.", "The spectrum has no gap wider than 6 cm⁻¹."]}, "run_times": {"this_property": ["r²SCAN single point, 193 runs: from 18 s (14 atoms, 512 k-points) to 4.7 min (28 atoms, 576 k-points) on 16 vCPUs, summing to 6.3 h.", "phonopy, phonon spectrum and thermal properties from given force constants (14 atoms): 2 s on 4 vCPUs (AMD EPYC).", "phonopy, phonon density of states from given force constants (14 atoms): 1 s on 4 vCPUs (AMD EPYC).", "phonopy, phonon dispersion from given force constants (14 atoms): 2 s on 4 vCPUs (AMD EPYC).", "Together these used 101 vCPU-hours."]}}